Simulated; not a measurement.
{"formula": "In5GaF8", "space_group": "I-4", "property": "relaxed structure and formation energy", "method": {"name": "r²SCAN", "program": "dft", "known_error": "On oxides and halides in our tests, it missed measured formation enthalpies by 0.07 eV per atom and volumes by 1% on average. Its competing phases and elements may have used any of our builds. Put on one zero, their energies agreed within 0.13 meV per atom in nine of ten, but about one magnetic run in fifty ended in another state."}, "notes": ["The hull is built from a list of measured and predicted phases of these elements, in the same method. Most of those were relaxed by a learned potential and then loosely by DFT, which in a few left the potential's cell as it was.", "A label such as In1 counts that element's sites, in the structure's order.", "The formation energy is relative to tetragonal In, α-Ga and F₂ molecules.", "Our list of phases has no other structure of this formula, so none was compared.", "The gap of a halide in r²SCAN is typically 25 to 35% too narrow, by our tests."], "structure": {"cell": {"a": 7.323, "c": 10.393}, "sites": [["In", "2a", 0, 0, 0], ["In", "8g", 0.0167, 0.2429, 0.6229], ["Ga", "2c", 0, 0.5, 0.25], ["F", "8g", 0.0144, 0.3103, 0.8444], ["F", "8g", 0.0713, 0.313, 0.1532]], "relaxed_in": "r²SCAN", "before_relaxation": {"source": "a calculated one from the Alexandria database", "space_group": "I-4", "cell": {"a": 7.512, "c": 10.646}, "sites": [["In", "2a", 0, 0, 0], ["In", "8g", 0.0203, 0.2446, 0.6251], ["Ga", "2c", 0, 0.5, 0.25], ["F", "8g", 0.0174, 0.3068, 0.8468], ["F", "8g", 0.0826, 0.321, 0.1536]]}}, "values": {"formation_energy_eV_per_atom": -2.082, "energy_above_hull_meV_per_atom": 87, "cohesive_energy_eV_per_atom": 3.64, "band_gap_eV": 2.62, "gap_is_direct": false, "least_direct_gap_eV": 2.68, "density_g_per_cm3": 4.74, "volume_Å3_per_atom": 19.91, "magnetic_order": "none", "dimensions_of_bonding": 3, "is_polar": false, "nearest_neighbours_Å": {"Ga–F": 1.78, "In–F": 2.35}, "neighbours": {"In1": "8 F (4 at 2.79 and 4 at 2.84 Å) [InF₈ cube]", "In2": "3 F (1 at 2.35, 1 at 2.36 and 1 at 2.38 Å) [distorted InF₃ trigonal pyramid]", "Ga": "4 F at 1.78 Å [GaF₄ tetrahedron]", "F1": "4 In (3 at 2.35 to 2.38 and 1 at 2.79 Å)", "F2": "1 Ga at 1.78 Å and 1 In at 2.84 Å (Ga–F–In 152°)"}, "shortest_distances_of_other_pairs_Å": {"In–In": 3.57}, "lowest_mixture_of_other_formulas": [{"formula": "InGaF6", "space_group": "R-3", "share_of_atoms": 0.571, "formation_energy_eV_per_atom": -2.859, "structure_is_from": "Alexandria"}, {"formula": "InF2", "space_group": "C2/c", "share_of_atoms": 0.214, "formation_energy_eV_per_atom": -2.498, "structure_is_from": "Alexandria"}, {"formula": "In", "share_of_atoms": 0.214}], "energy_above_that_mixture_meV_per_atom": 87}, "notes_on_the_results": {"notes": ["DFT reaches this structure both by itself and after a learned potential has taken the relaxation's first steps. No distortion of lower symmetry was looked for, except any that an order of spins or orbitals brings, so the crystal may be unstable against one.", "Through its 8 F, In1 shares corners with 12 In and 4 Ga. Through its 3 F, In2 shares edges with 3 In, and corners with 3 In (In–F–In 109 to 118°). Through its 4 F, Ga shares corners with 4 In.", "No moments survive from a start with parallel spins.", "The band gap is indirect, from a point near k = (0.69, 0.2, 0) to the zone-boundary point k = (0.5, 0, 0.5). The least direct gap lies at the zone-boundary point k = (0.5, 0, 0.5). Here k is in the reciprocal axes of the conventional cell."]}, "run_times": {"relaxation_and_ground_state": ["The learned potential PET-MAD, first guess at the structure, which DFT may not use (14 atoms): 19 s on 4 vCPUs (AMD EPYC).", "r²SCAN single point, 2 runs (14 atoms, 3×3×3 k-mesh, spin-polarised): 12 to 17 s each on 4 vCPUs (AMD EPYC).", "r²SCAN relaxation, 3 runs (14 atoms, 3×3×3 k-mesh): from 13 s (3 steps) to 26 s (8 steps) on 4 vCPUs (AMD EPYC), summing to 60 s.", "r²SCAN relaxation (14 atoms, 5×5×5 k-mesh, 2 steps): 8 s on 16 vCPUs (AMD EPYC).", "r²SCAN single point with band energies (14 atoms, 4×4×4 k-mesh, bands at 54 k-points): 11 s on 16 vCPUs (AMD EPYC).", "r²SCAN single point with band energies, 2 runs (14 atoms, 4×4×4 k-mesh): 20 s (bands at 17 k-points) and 25 s (bands at 39 k-points) on 4 vCPUs (AMD EPYC).", "Together these used 15 vCPU-minutes."]}}